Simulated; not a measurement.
{"formula": "CaCO3", "space_group": "Pnma", "property": "point defect", "of": {"defect": "Li on Ca's site"}, "method": {"name": "DD-RSH-CAM supercell at one k-point, with the atoms held where r²SCAN left them after a search in PBEsol, and corrected for its size", "program": "VASP 6.6.1, with our DFT code for the band gap and the permittivities, and pydefect 0.10.1 for the correction", "known_error": "Four deep acceptors' levels were 0.4 to 1.2 eV deeper than measured."}, "notes": ["Charges from +1 to −1 were calculated, in a supercell of 80 atoms whose images lie 9.9 Å apart. There, at one mean-value k-point, away from Γ, VASP relaxed eleven defect structures with PBEsol, and then, with r²SCAN, the best at each charge that the defect held. A relaxation stops, often at its first step in the second functional, once it is predicted to gain under 4 meV more in the first or 8 meV in the second, and that gain is counted. One that runs out of steps may have up to 50 meV left. The size correction (after Kumagai and Oba) uses a static permittivity of 6.9 to 12.1 by axis.", "Only the nearest neighbours are listed, so longer bonds may be left out.", "In our tests on nine oxides of Zn, Cd or main-group metals, DD-RSH-CAM's gap was always wider than the measured one, by 0.7 eV on average. So this gap may be too wide, and levels may lie nearer one edge or both than is given.", "The remaining notes are on the crystal's structure and ground state.", "The gap in r²SCAN is typically 20 to 30% too narrow, by our tests."], "caution": "Some of these results are doubtful; see the notes after them.", "structure": {"cell": {"a": 5.694, "b": 4.956, "c": 7.945}, "sites": [["Ca", "4c", 0.2404, 0.25, 0.0848], ["C", "4c", 0.0866, 0.25, 0.7377], ["O", "4c", 0.0972, 0.25, 0.5769], ["O", "8d", 0.0884, 0.0258, 0.8195]], "relaxed_in": "r²SCAN", "starting_structure": "a measured one from the Crystallography Open Database"}, "values": {"host_band_gap_eV": 9.05, "stable_charges": [0, -1], "further_charges_may_be_stable": true, "transition_levels": [{"charges": "0/-1", "above_valence_band_eV": 2.32, "below_conduction_band_eV": 6.74}]}, "ground_state": {"method": "r²SCAN", "program": "our DFT code", "energy_above_hull_meV_per_atom": 0, "magnetic_order": "none"}, "notes_on_the_results": {"notes": ["VASP then ran DD-RSH-CAM on three of the defect's structures and on the perfect cell, with the atoms held. Those are the states that were stable in r²SCAN or might become so, and the hybrid hasn't tested any other charge. The valence-band top is the perfect cell's highest level, moved by r²SCAN's step from its k-point to the true top, and the gap of 9.1 eV is DD-RSH-CAM's by our DFT code. DD-RSH-CAM's share of exact exchange falls from 100% at short range to 36% at long range, which is the inverse of the crystal's electronic permittivity, and is half way between at 0.3 Å.", "As the Fermi level rises through the gap, the defect's charge goes from 0 to −1. (0/−1) lies 2.32 eV above the valence-band top and 6.74 eV below the conduction-band bottom. No positive state was found to be stable in the gap (but no starting structure put a second hole into the first one's distortion).", "Counting from the valence-band top, the study from r²SCAN's energies, in HSE06's gap of 6.2 eV, has (0/−1) at 1.72 eV. That puts (0/−1) 4.50 eV below HSE06's conduction-band bottom. That study's energy at a charge of 0 isn't plain r²SCAN's, whose self-interaction tends to spread a carrier. The trapped hole's energy is taken from its orbital, as calculated in the same structure without that carrier.", "At a charge of −1, it has 5 O at 2.05 to 2.70 Å and 2 C at 2.68 to 2.72 Å, where Ca had 9 O at 2.40 to 2.65 Å and 3 C at 2.89 to 2.93 Å (of which 1 C is now 3.41 Å away and 4 O are now 2.94 to 3.11 Å away), and lies 0.6 Å off the site. At a charge of 0, with one unpaired electron and 67% of the atoms' spin on one O, it has 5 O at 2.00 to 2.61 Å and 2 C at 2.62 to 2.70 Å, where Ca had 9 O at 2.40 to 2.65 Å and 3 C at 2.89 to 2.93 Å (of which 1 C is now 3.67 Å away and 4 O are now 2.82 to 3.48 Å away), and lies 0.8 Å off the site.", "At a charge of 0, DD-RSH-CAM leaves a force of 3.5 eV/Å, net of any in the perfect cell, on an atom, so that state might gain up to some tenths of an eV by relaxing. With self-interaction taken out, the study in r²SCAN traps a hole 1.72 eV from the valence-band top, at a charge of 0. Methods can differ by half an eV or more on such a carrier, even on one structure."]}, "run_times": {"this_property": ["Our DFT code, r²SCAN DFPT permittivity and Born charges with their ground state (20 atoms, 54 k-points, further k-points of its own for the field's response): 39 s on 4 vCPUs (Intel Xeon 6975P-C).", "Our DFT code, RPA@r²SCAN dielectric matrix at one q-point with its ground state (20 atoms, 2 k-points, 935 empty bands, 150 eV screening cutoff): 15 s on 16 vCPUs (AMD EPYC).", "Our DFT code, DD-RSH-CAM single point (20 atoms, 24 k-points): 32 s on 16 vCPUs (Intel Xeon).", "Our DFT code, DD-RSH-CAM's screened stand-in single point with band energies (20 atoms, 24 k-points, bands at 1 k-point): 54 s on 16 vCPUs (Intel Xeon).", "Our DFT code, r²SCAN single point (20 atoms, 54 k-points): 15 s on 4 vCPUs (Intel Xeon).", "Our DFT code, HSE06 single point with band energies (20 atoms, 24 k-points, bands at 1 k-point): 47 s on 16 vCPUs (Intel Xeon).", "Our DFT code, r²SCAN single point with band energies (20 atoms, 90 k-points, bands at 4 k-points): 27 s on 4 vCPUs (Intel Xeon).", "Our DFT code, r²SCAN DFPT Γ-point phonons, permittivity and Born charges with their ground state (20 atoms, 54 k-points, further k-points of its own for the field's response): 48 s on 16 vCPUs (Intel Xeon).", "pydefect, finite-size charge corrections, 20 runs: 2 to 5 s each on 4 vCPUs, summing to 56 s.", "Its runs, timed or not, include those on the perfect crystal, and the semilocal search for the defect's structures."]}}